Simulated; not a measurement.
{"formula": "Rh4Zn3Sn", "space_group": "R-3m", "property": "Bader charges", "method": {"name": "r²SCAN, with Bader's analysis of the density", "program": "our DFT code", "known_error": "In our tests on over 100 crystals, our DFT code's and VASP's mean charges of an element differed by 0.01 e in the median, and by about 0.3 e at most, in perchlorates, where our DFT code's match a calculation with all the electrons."}, "notes": ["Sites are numbered by element in the order of the structure's list, and are given only where an element's atoms differ by 0.05 e or more.", "A Bader charge is not an oxidation state: in a salt it's usually smaller, and in an alloy it also counts how the atoms share the space.", "Our own script averages the atoms' charges, and gives any maximum of the density on a bond between two like atoms of a non-metal or metalloid to those atoms.", "Electrons between the atoms, as in an electride, count as an atom's unless the density has a maximum there.", "The values leave out spin–orbit coupling."], "structure": {"cell": {"a": 4.303, "c": 21.122}, "sites": [["Rh", "6c", 0, 0, 0.124], ["Rh", "6c", 0, 0, 0.3746], ["Zn", "3a", 0, 0, 0], ["Zn", "6c", 0, 0, 0.2541], ["Sn", "3b", 0, 0, 0.5]], "relaxed_in": "r²SCAN", "starting_structure": "a calculated one from the Alexandria database"}, "values": {"mean_charges_e": {"Rh": -0.57, "Zn": 0.48, "Sn": 0.83}, "charges_of_unlike_sites_e": {"Rh1": -0.6, "Rh2": -0.54}, "mean_basin_volumes_Å3": {"Rh": 16.6, "Zn": 10.8, "Sn": 14.1}}, "ground_state": {"method": "r²SCAN", "program": "our DFT code", "energy_above_hull_meV_per_atom": 0, "magnetic_order": "none"}, "run_times": {"this_property": ["Our DFT code, r²SCAN single point with Bader charges (8 atoms, 864 k-points): 29 s on 4 vCPUs (AMD EPYC)."]}}